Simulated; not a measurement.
{"formula": "BaSrMgS3", "space_group": "Pnma", "property": "band gap", "method": {"name": "HSE06, without phonons or spin–orbit coupling, but for the values that name the coupling", "program": "dft", "known_error": "In our tests on 150 semiconductors to which it gave 1 to 4 eV, HSE06 missed the measured gap by 0.3 eV on average, and was up to about 1 eV too narrow in ionic ones."}, "values": {"band_gap_eV": 3.29, "gap_type": "direct", "valence_top_at": "Γ", "conduction_bottom_at": "Γ", "least_direct_gap_eV": 3.29, "band_gap_with_spin_orbit_eV": 3.28}, "structure": {"cell": {"a": 8.748, "b": 4.291, "c": 16.432}, "sites": [["Ba", "4c", 0.0827, 0.25, 0.2098], ["Sr", "4c", 0.2334, 0.25, 0.9541], ["Mg", "4c", 0.1175, 0.25, 0.6259], ["S", "4c", 0.0128, 0.25, 0.4049], ["S", "4c", 0.179, 0.25, 0.7725], ["S", "4c", 0.3689, 0.25, 0.5639]], "relaxed_in": "r²SCAN+rVV10", "starting_structure": "a calculated one from the Open Quantum Materials Database"}, "ground_state": {"method": "r²SCAN+rVV10", "program": "dft", "energy_above_hull_meV_per_atom": 43, "band_gap_eV": 2.71, "magnetic_order": "none"}, "notes_on_the_results": {"notes": ["The gap with spin–orbit coupling is HSE06's, less the 0.01 eV that the coupling takes from the gap in r²SCAN on this structure."]}, "run_times": {"this_property": ["HSE06 single point with band energies (24 atoms, 24 k-points, bands at 3 k-points): 39 s on 32 vCPUs (AMD EPYC).", "r²SCAN single point (24 atoms, 16 k-points): 17 s on 4 vCPUs (AMD EPYC).", "r²SCAN single point (24 atoms, 72 k-points): 12 s on 16 vCPUs (AMD EPYC).", "r²SCAN single point with band energies (24 atoms, 16 k-points, bands at 42 k-points): 12 s on 16 vCPUs (AMD EPYC).", "r²SCAN single point with band energies (24 atoms, 16 k-points, bands at 4 k-points): 24 s on 4 vCPUs (AMD EPYC).", "r²SCAN+SOC single point with band energies (24 atoms, 16 k-points, with a search for the band edges over many further k-points): 24 s on 16 vCPUs (AMD EPYC).", "Together these used 36 vCPU-minutes.", "Of these, the runs added for a study of the band edges with spin–orbit coupling (methods run: r²SCAN, r²SCAN+SOC) used 16 vCPU-minutes.", "A calculation may also rest on runs that weren't added for it."]}}